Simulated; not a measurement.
{"property": "core-level binding energies and their shifts (XPS)", "surface": "bare RuAl(110)", "species": "SiMe2Cl2 (dichlorodimethylsilane), adsorbed whole. 2 of its Cl are each bonded to 1 Ru of the surface.", "structure_from": "r²SCAN+rVV10 in our DFT code relaxed it, after a search with a learned potential. It's the lowest structure found in which the adsorbate stays whole, but the search also met a lower product of a reaction. In that functional it lies at -0.97 eV from the clean slab and the free adsorbate.", "series": ["Core levels after adsorption of the methylchlorosilanes on bare RuAl(110), changing the number of Cl", "Core levels after adsorption of SiMe2Cl2 on bare silicides and aluminides, changing the compound"], "slab": "The slab was cut from the bulk crystal, with 4 atomic layers. The lowest 2 are held at the bulk's places. Here its cell has 32 Ru, 32 Al, Si, 2 C, 6 H and 2 Cl in all, on 1.00 nm², which makes 1.00 of the added species per nm².", "definition": "A binding energy is the energy that takes one electron out of that atom's core shell, with the other electrons relaxed and the nuclei held, as in the main line of an X-ray photoelectron spectrum (XPS). It counts from the Fermi level. For a shift from a gas, the clean face's work function is added. A shift is this line less the other, so that a positive one is a higher binding energy. Its initial-state part is the change in the depth of the shell's Kohn–Sham level without a hole, and its final-state part is the rest, which is negative where the hole is better screened. Satellites, multiplets and vibrations are left out.", "method": "Plane-wave PAW DFT in VASP 6.6.1, in r²SCAN, RPBE and PBEsol, all on that one structure, with a cutoff of 450 eV, real-space projectors, Gaussian smearing of 0.15 eV, a Γ-centred 3×3 mesh, and the Coulomb kernel cut off across the vacuum. The PAW files are Ru, Al_GW, Si_GW, C, H and Cl_GW. Each energy is the difference of two self-consistent total energies, with and without the hole (ΔSCF). The hole is spherical and has no spin, and the rest of the core is frozen. The runs have no spin. The electron goes to the Fermi level. Our own classical correction, for a charge and its mirror image with the calculated dipole, takes out the repulsion of the hole's periodic images. Charges are Bader's, from critic2, and count the hole's own. They're only a rough guide to a shift, since a hole makes its atom's basin swell, and the border between two atoms of one element moves easily. So a species' gain of Bader electrons overstates what the hole draws from the slab, most of all where its atom is bonded to the surface. A bond here is a distance within about 0.4 Å of the sum of two covalent radii.", "scale": "The calculation gives only differences, so each functional is made to match one measured line of each element, which no shift depends on: Si 2p3/2 at 107.1 eV in SiH4 gas (our estimate from the 107.3 eV that Ozaki et al., 2016 give for Si 2p, which we take for the doublet's centre); Cl 2p3/2 at 207.39 eV in HCl gas (as given by Beach, 1985); C 1s at 290.84 eV in CH4 gas (as given by Wang and Chong, 2025); Ru 3d5/2 at 280 eV from the Fermi level in ruthenium (as given by the X-Ray Data Booklet); Al 2p3/2 at 72.7 eV from the Fermi level in aluminium (as given by Preobrajenski et al., 2021).", "known_errors": "Our lab check was on faces of metals, clean and with atoms or small molecules. r²SCAN missed 19 measured shifts of the substrate's own top atoms by 0.07 eV on average, or 20% of their mean size (RPBE by 0.06 eV and PBEsol by 0.06 eV), and by 0.1 at most, and had the right sign in 15 of the 15 of 0.2 eV or more. It missed 34 binding energies by 0.20 eV on average, or 0.05% (RPBE by 0.26 eV and PBEsol by 0.27 eV), and by 0.7 at most. In a change of those from one species or surface to another it missed by 0.29 eV, or 23% of the changes' mean size. That met our own marks. It had no case like this one, with such a species on this sort of substrate, so these values' errors may be larger. The scale of Ru and Al is set in a metallic crystal, and carries over to other materials less well. On such scales r²SCAN's binding energies of gases were off from measurements by -0.1 to +0.1 eV for Sn, -1.2 to -0.3 eV for Ti, -1.1 to -0.3 eV for Cr, +0.3 to +0.4 eV for Fe and +0.2 to +0.9 eV for Co (at most 0.3%), and no other element was tested. A distance between such a line and another element's has that error too, and shifts between like compounds should be surer. On the molecules by which we chose the PAW files, r²SCAN's shifts differed on average from those of all-electron PySCF, whose whole core relaxes, by 0.18 eV for Si (7%; 6 molecules; 0.11 eV in the final-state part alone), 0.09 eV for Cl (3%; 7 molecules; 0.03 eV in the final-state part alone), 0.05 eV for C (1%; 10 molecules; 0.03 eV in the final-state part alone), 0.34 eV for Ru (5%; 3 molecules; 0.07 eV in the final-state part alone) and 0.15 eV for Al (6%; 6 molecules; 0.09 eV in the final-state part alone). In tests on Al, Cu or Ru, a line moved by 0.02 eV on average and 0.07 at most with the holes twice as far apart, at the same coverage (6 holes, in PBEsol); by 0.01 eV on average and 0.02 at most with a finer k-mesh (6 holes, in PBEsol); by 0.04 eV on average and 0.14 at most with a cutoff of 600 eV and exact projectors (6 holes, in r²SCAN). At the top of a tall species the holes' distance moved one by 0.11 eV. No thicker slab of a metal was tested. No shift of a surface species from a free molecule was checked against measurements, and such a one also has the error of the face's vacuum level. The lines are for this coverage, and include the field of the species in the other cells. In three PBEsol tests outside metals, a quarter of the coverage moved a line by 0.14 to 0.37 eV, or 14 to 27% of the species' change to the vacuum level. A line also depends on its structure: bonds 0.02 Å shorter moved one molecule's Hf 4f by 0.22 eV.", "substrate": {"about": "Its own lines are of a hole in a supercell of 128 atoms of the bulk crystal, at the slab's calculated lattice. The scales' crystals have lattices of their own, so even a pure metal's line can differ a little from the one that sets its scale.", "binding_energy_eV": {"Ru 3d5/2": {"r²SCAN": 278.67, "RPBE": 278.71, "PBEsol": 278.68}, "Al 2p3/2": {"r²SCAN": 71.62, "RPBE": 71.71, "PBEsol": 71.67}}, "clean_face's_work_function_eV": {"r²SCAN": 4.75, "RPBE": 4.58, "PBEsol": 4.8}, "work_function_with_the_species_in_r²SCAN_eV": 3.36}, "lines": [{"line": "Si 2p3/2", "atom": "Si1", "which_is": "Si in SiMe2Cl2, bonded to 2 C and 2 Cl", "atoms_like_it_with_itself": 1, "bond_lengths_ang": {"C": [1.84, 1.85], "Cl": [2.08, 2.08]}, "height_over_the_clean_face's_outermost_heavy_atom_ang": 3.7, "binding_energy_eV": {"r²SCAN": 102.39, "RPBE": 102.22, "PBEsol": 102.19}, "shifts": [{"from": "free SiMe2Cl2's Si bonded to 2 C and 2 Cl", "eV": {"r²SCAN": -0.92, "RPBE": -1.1, "PBEsol": -1.0}, "initial-state_part_in_r²SCAN_eV": 1.33, "final-state_part_in_r²SCAN_eV": -2.25}], "in_r²SCAN": {"bader_charge_without_and_with_the_hole_e": [2.8, 1.82], "species'_gain_of_bader_electrons_with_the_hole": 0.65, "correction_for_the_hole's_images_already_included_eV": -0.06}}, {"line": "Cl 2p3/2", "atom": "Cl2", "which_is": "Cl in SiMe2Cl2, bonded to Si, and to Ru of the surface", "atoms_like_it_with_itself": 2, "bond_lengths_ang": {"Si": [2.08], "surface Ru": [2.61]}, "height_over_the_clean_face's_outermost_heavy_atom_ang": 2.7, "binding_energy_eV": {"r²SCAN": 200.45, "RPBE": 200.4, "PBEsol": 200.37}, "shifts": [{"from": "free SiMe2Cl2's Cl bonded to Si", "eV": {"r²SCAN": -0.62, "RPBE": -0.76, "PBEsol": -0.65}, "initial-state_part_in_r²SCAN_eV": 1.76, "final-state_part_in_r²SCAN_eV": -2.38}], "in_r²SCAN": {"bader_charge_without_and_with_the_hole_e": [-0.76, -0.14], "species'_gain_of_bader_electrons_with_the_hole": 0.42, "correction_for_the_hole's_images_already_included_eV": -0.05}}, {"line": "C 1s", "atom": "C3", "which_is": "C in SiMe2Cl2, bonded to 3 H and Si", "atoms_like_it_with_itself": 2, "bond_lengths_ang": {"H": [1.09, 1.09, 1.09], "Si": [1.84]}, "height_over_the_clean_face's_outermost_heavy_atom_ang": 3.7, "doubt": "With a hole in every cell the work function is under 2 eV, so the species probably draws too many electrons. In one such test, putting the holes twice as far apart cut those by 30%, and the line by 0.11 eV.", "binding_energy_eV": {"r²SCAN": 285.04, "RPBE": 285.02, "PBEsol": 284.97}, "shifts": [{"from": "free SiMe2Cl2's C bonded to 3 H and Si", "eV": {"r²SCAN": -0.74, "RPBE": -0.88, "PBEsol": -0.8}, "initial-state_part_in_r²SCAN_eV": 1.11, "final-state_part_in_r²SCAN_eV": -1.85}], "in_r²SCAN": {"bader_charge_without_and_with_the_hole_e": [-0.87, -1.47], "species'_gain_of_bader_electrons_with_the_hole": 0.41, "range_of_the_like_atoms'_initial-state_shifts_from_this_one_eV": [0.0, 0.21], "correction_for_the_hole's_images_already_included_eV": -0.12}}, {"line": "Ru 3d5/2", "atom": "Ru4", "which_is": "surface Ru bonded to 6 Al and 4 Ru, and to Cl of the species", "atoms_like_it_with_itself": 2, "bond_lengths_ang": {"Al": [2.58, 2.58, 2.59, 2.59, 2.61, 2.62], "Ru": [2.97, 3.03, 3.03, 3.04], "species Cl": [2.61]}, "height_over_the_clean_face's_outermost_heavy_atom_ang": 0.1, "binding_energy_eV": {"r²SCAN": 278.66, "RPBE": 278.69, "PBEsol": 278.69}, "shifts": [{"from": "the substrate's own line", "eV": {"r²SCAN": 0.0, "RPBE": -0.01, "PBEsol": 0.01}, "initial-state_part_in_r²SCAN_eV": 0.11, "final-state_part_in_r²SCAN_eV": -0.11}], "in_r²SCAN": {"bader_charge_without_and_with_the_hole_e": [-1.64, -1.48], "correction_for_the_hole's_images_already_included_eV": 0.0}}], "agreement_of_the_functionals": {"shifts_whose_sign_they_agree_on": 3, "shifts_whose_sign_they_disagree_on": 0, "other_shifts_within_0.1_eV_of_zero_in_one_or_more": 1, "their_mean_span": "0.12 eV, or 21% of the shifts' mean size"}, "clean_face's_top_atoms'_binding_energies_in_r²SCAN_eV": ["Ru bonded to 6 Al and 4 Ru, 0.0 Å deep: 278.53", "Ru bonded to 8 Al and 6 Ru, 2.1 Å deep: 278.81"], "structure": {"about": "In Å, with z along the outward normal. The atoms with lines are numbered, and the rest of the species and the slab's nearest atoms follow.", "cell_ang": [[11.907, 0.0, 0.0], [-5.954, 8.42, 0.0], [0.0, 0.0, 23.0]], "atoms": ["Si1 0.00 0.00 0.00", "Cl2 1.67 0.71 -1.01", "C3 0.00 -1.84 0.02", "Ru4 1.52 0.64 -3.62", "H 0.89 -2.20 0.54", "H -0.89 -2.20 0.54", "H 0.00 -2.27 -0.99", "C 0.00 0.81 1.66", "H -0.89 0.51 2.23", "H -0.01 1.89 1.56", "H 0.88 0.51 2.23", "Cl -1.68 0.70 -1.02", "Al 2.99 -1.48 -3.73", "Al 2.99 2.76 -3.73", "Al 0.00 -1.45 -3.76", "Al 0.00 2.74 -3.74", "Al 2.97 0.64 -5.79", "Ru -1.52 0.64 -3.62", "Al 0.00 0.64 -5.76", "Ru 4.49 0.64 -3.72", "Ru 1.49 2.74 -5.81", "Ru 1.49 -1.45 -5.81", "Ru 4.47 4.86 -3.72", "Ru 1.48 -3.56 -3.72"]}, "run_times": ["the ground state of a slab in VASP, in PBEsol and then RPBE and then r²SCAN (75 atoms): 925 s on 16 vCPUs (AMD EPYC).", "a core hole of a slab in VASP, in PBEsol and then RPBE and then r²SCAN, 4 runs (75 atoms): 993 to 1,726 s each on 16 vCPUs (AMD EPYC)."]}